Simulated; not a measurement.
{"formula": "B4C", "space_group": "Cm", "property": "a dopant's or impurity's charge states, levels and formation energy", "of": {"defect": "interstitial As"}, "series": ["Guests between the atoms in B4C (Cm)", "As between the atoms in different crystals"], "results": {"r²SCAN": {"method": {"name": "r²SCAN supercell at one k-point, searched from several starting structures in PBEsol, with more supplied afterwards, corrected for its size, and set against HSE06's band edges, with the energies of the states that are stable or nearly so from a larger supercell of 315 atoms", "program": "VASP 6.6.1 for the supercells and the alignment of the band edges, and our DFT code for the host's permittivities, gap in HSE06 and competing phases, with our own scripts for the search, the relaxations and the size correction", "known_error": "As it's run here, against 10 measured levels of interstitials (all in Si or Ge), this method was 0.08 eV off on average, or 7% of the gap (18% at worst), where guessing mid-gap is 27% off. Any that it didn't find in the gap (2) count as at its edge. That passed our mark. The tests of the method as it's run here weren't blind: the calculation, and our rules for which values count, were refined after results on those cases had been seen, though nothing was fitted to them. Formation energies were checked only for 8 interstitial 3d metals in Si, and were 0.43 eV (16%) from measured ones on average, and mostly too low.", "formation_energies": "They are VASP's, all lowered by 0.07 eV, which is our DFT code's difference from it on single points at a charge of +1, each with its own elements. That is because VASP's PAW files here are lighter. At a charge of −3 the shifted energy still lies about 0.15 eV above our DFT code's."}, "values": {"host_band_gap_in_HSE06_eV": 3.8, "stable_charges": [1, -1, -3], "further_charges_may_be_stable": true, "transition_levels": [{"charges": "+1/-1", "above_valence_band_eV": 2.17, "below_conduction_band_eV": 1.62}, {"charges": "-1/-3", "above_valence_band_eV": 3.49, "below_conduction_band_eV": 0.31}], "formation_energy_with_fermi_level_at_valence_band_top_eV": {"+1": 6.59, "0": 8.93, "-1": 10.93, "-2": 14.75, "-3": 17.91}, "formation_energy_with_fermi_level_in_mid_gap_eV": 8.49, "growth_for_these_energies": {"favours_the_defect": "most", "chemical_potentials_from_elements_at_0_K_eV": {"As": -0.51}, "in_equilibrium_with": ["elemental C", "solid B₆As from the Materials Project"]}}, "bader_charges": {"method": "Bader's partition of r²SCAN's density in our DFT code, on VASP's structures and spins, in units of e. They are usually much smaller than formal charges.", "by_the_cell's_charge": {"+2": {"guest": -0.45, "nearest_neighbours": [{"element": "B", "count": 6, "mean_charge": 0.41, "in_the_perfect_crystal": 0.59}]}, "+1": {"guest": -0.51, "nearest_neighbours": [{"element": "B", "count": 6, "mean_charge": 0.45, "in_the_perfect_crystal": 0.59}]}, "−1": {"guest": -0.51, "nearest_neighbours": [{"element": "B", "count": 6, "mean_charge": 0.3, "in_the_perfect_crystal": 0.42}]}, "−3": {"guest": -0.11, "nearest_neighbours": [{"element": "B", "count": 6, "mean_charge": 0.58, "in_the_perfect_crystal": 0.68}]}}}, "second_code": {"method": "Our DFT code repeated the stable states in r²SCAN as single points on VASP's structures and spins, with its own PAW files and its own energies of the elements. It then searched each for a lower electronic state, with the spin free and the atoms held. The structures, the band edges, any change in a larger supercell and any hydrogen-like estimate are taken from the first calculation, so those aren't checked.", "levels_above_valence_band": {"(+1/−1)": {"VASP_eV": 2.17, "dft_eV": 2.15, "difference_as_percent_of_the_gap": -0.7}, "(−1/−3)": {"VASP_eV": 3.49, "dft_eV": 3.44, "difference_as_percent_of_the_gap": -1.2}}, "formation_energy_from_the_elements_in_mid_gap": {"VASP_eV": 8.05, "dft_eV": 7.97, "difference_as_percent": -0.9}, "search_by_charge": {"+2": "It found no state more than 0.05 eV lower.", "+1": "It found no state more than 0.05 eV lower.", "−1": "It found no state more than 0.05 eV lower.", "−3": "It found no state more than 0.05 eV lower."}}, "g0w0": {"method": "Our DFT code ran G₀W₀ from r²SCAN, without spin–orbit coupling, on the host's own cell, with a k-mesh of 4×4×4, and on the defect's closed shells, with the supercell's 120 sites and one k-point. A closed shell's quasiparticle gives the level with the atoms held, and our own code corrects that for the cell's size, taking its charge as a point. VASP's energy of the relaxation that follows is added where an electron leaves, and subtracted where one arrives. A level that takes several electrons at once is the mean of its steps. These levels weren't converged in the cell's size or checked against measurements, and a d or f level can depend strongly on the functional from which G₀W₀ starts.", "host's_gap_eV": 4.06, "levels": {"(+1/−1)": {"r²SCAN's_level_as_percent_of_HSE06's_gap": 57, "G₀W₀'s_level_above_its_valence_band_eV": 2.17, "as_percent_of_its_gap": 54, "steps": [{"from_charge": 1, "to_charge": 0, "G₀W₀'s_level_with_the_atoms_held_eV": 3.08, "r²SCAN's_relaxation_energy_eV": 0.83, "change_in_a_larger_supercell_eV": 0.14}, {"from_charge": -1, "to_charge": 0, "G₀W₀'s_level_with_the_atoms_held_eV": 1.75, "r²SCAN's_relaxation_energy_eV": 0.38, "doubt": "Relaxed from its copy nearest the initial structure, the final state lies 0.12 eV higher in this supercell, so the relaxation energy is unsure by at least that difference.", "change_in_a_larger_supercell_eV": -0.16}]}, "(−1/−3)": {"r²SCAN's_level_as_percent_of_HSE06's_gap": 92, "G₀W₀'s_level_above_its_valence_band_eV": 3.57, "as_percent_of_its_gap": 88, "steps": [{"from_charge": -1, "to_charge": -2, "G₀W₀'s_level_with_the_atoms_held_eV": 4.12, "doubt": "Relaxed from its copy nearest the initial structure, the final state lies 0.19 eV higher in this supercell, so the relaxation energy is unsure by at least that difference.", "change_in_a_larger_supercell_eV": 0.38}, {"from_charge": -3, "to_charge": -2, "G₀W₀'s_level_with_the_atoms_held_eV": 2.89, "r²SCAN's_relaxation_energy_eV": 0.28, "change_in_a_larger_supercell_eV": 0.05}]}}}}, "HSE06": {"method": {"name": "HSE06 supercell at one k-point, with the atoms relaxed from where r²SCAN left them after a search in PBEsol, and from the structures that were supplied afterwards, and corrected for its size, with r²SCAN's changes of energy in a larger supercell of 315 atoms", "program": "Our DFT code, after the semilocal runs in VASP 6.6.1, with our own scripts for the search, the relaxations and the size correction", "known_error": "As it's run here, against 9 measured levels of interstitials (all in Si or Ge), this method was 0.13 eV off on average, or 12% of the gap (28% at worst), where guessing mid-gap is 26% off. Any that it didn't find in the gap (2) count as at its edge. That missed our pass mark, since it lacked over a fifth of the levels. It gave no value for 1 more. The tests of the method as it's run here weren't blind: the calculation, and our rules for which values count, were refined after results on those cases had been seen, though nothing was fitted to them."}, "values": {"host_band_gap_eV": 3.81, "stable_charges": [1, -1, -3], "transition_levels": [{"charges": "+1/-1", "above_valence_band_eV": 2.06, "below_conduction_band_eV": 1.75}, {"charges": "-1/-3", "above_valence_band_eV": 3.43, "below_conduction_band_eV": 0.38}]}, "second_code": {"method": "For a random sample, VASP repeated this study in HSE06 with its own PAW files, from the same structures of r²SCAN's and those that were supplied, which it relaxed. It shares the host's gap, the step from the supercell's k-point to the valence-band top, the permittivity and r²SCAN's changes in a larger supercell. It tried only the spins that those structures had, and made no search for a lower state.", "levels_above_valence_band": {"(+1/−1)": {"dft_eV": 2.06, "VASP_eV": 2.07, "difference_as_percent_of_the_gap": 0.2}, "(−1/−3)": {"dft_eV": 3.43, "VASP_eV": 3.44, "difference_as_percent_of_the_gap": 0.3}}, "formation_energy_from_the_elements_in_mid_gap": {"dft_eV": 7.92, "VASP_eV": 7.92, "difference_as_percent": 0.1}}}, "DD-RSH-CAM": {"method": {"name": "DD-RSH-CAM supercell at one k-point, with the atoms relaxed from where r²SCAN left them after a search in PBEsol, and from the structures that were supplied afterwards, and corrected for its size, with r²SCAN's changes of energy in a larger supercell of 315 atoms", "program": "Our DFT code, after the semilocal runs in VASP 6.6.1, with our own scripts for the search, the relaxations and the size correction", "known_error": "As it's run here, against 9 measured levels of interstitials (all in Si or Ge), this method was 0.23 eV off on average, or 20% of the gap (54% at worst), and mostly too high, where guessing mid-gap is 26% off. Any that it didn't find in the gap (2) count as at its edge. That missed our pass mark, since it lacked over a fifth of the levels. It gave no value for 1 more. The tests of the method as it's run here weren't blind: the calculation, and our rules for which values count, were refined after results on those cases had been seen, though nothing was fitted to them."}, "values": {"host_band_gap_eV": 4.02, "stable_charges": [1, -1, -3], "further_charges_may_be_stable": true, "transition_levels": [{"charges": "+1/-1", "above_valence_band_eV": 2.16, "below_conduction_band_eV": 1.85}, {"charges": "-1/-3", "above_valence_band_eV": 3.51, "below_conduction_band_eV": 0.5}]}, "second_code": {"method": "For a random sample, VASP repeated this study in DD-RSH-CAM with its own PAW files, from the same structures of r²SCAN's and those that were supplied, which it relaxed. It shares the host's gap, the step from the supercell's k-point to the valence-band top, the permittivity and r²SCAN's changes in a larger supercell. It tried only the spins that those structures had, and made no search for a lower state.", "levels_above_valence_band": {"(+1/−1)": {"dft_eV": 2.16, "VASP_eV": 2.16, "difference_as_percent_of_the_gap": -0.1}, "(−1/−3)": {"dft_eV": 3.51, "VASP_eV": 3.52, "difference_as_percent_of_the_gap": 0.2}}}}}, "formation_energy_from_the_elements_in_mid_gap": {"about": "The guest comes from its element at 0 K, and any atom that it replaces returns to its own, so no compound limits their chemical potentials. The Fermi level is in the middle of HSE06's gap, and each method has its own lowest charge there. The elements have r²SCAN's structures and magnetic orders in each method, but for weak moments and moves worth under 0.05 eV, and any change that r²SCAN found in a larger supercell is added in each. Unless it's noted otherwise, the r²SCAN and rev-vdW-DF2 values are VASP's, shifted by our DFT code's difference from it on single points in r²SCAN. The HSE06 value comes from the same code and supercells as its levels, with no dispersion forces. The rev-vdW-DF2 value comes from single points in VASP on r²SCAN's structures and spins, at each charge within 0.5 eV of the lowest in r²SCAN. HSE06's and rev-vdW-DF2's formation energies haven't been checked against measurements.", "r²SCAN": {"program": "VASP, shifted towards our DFT code", "charge": 1, "energy_eV": 7.97}, "HSE06": {"program": "our DFT code", "charge": 1, "energy_eV": 7.92, "by_charge_with_fermi_level_at_valence_band_top_eV": {"+1": 6.01, "−1": 10.13, "−3": 16.99}}, "rev-vdW-DF2": {"program": "VASP, shifted towards our DFT code", "charge": 1, "energy_eV": 7.8}, "agreement": {"on_the_sign": "they agree", "spread_eV": 0.17, "spread_as_percent_of_the_mean_size": 2}}, "explaining_quantities": {"about": "These are for the first supercell, and the charges that came out stable, except those whose energy is only an estimate. Each functional relaxes from the last one's structure, and stops once it's predicted to gain under 8 meV more (16 in r²SCAN, after its first step), so distances may be a few hundredths of an Å off its own minimum, or still the last one's. One k-point can split bonds that should be equal, by as much as 6% for a soft centre in a narrow gap, and so a splitting of that size doesn't show a real distortion. A guest's move off its site may be false too. Orbitals are Kohn–Sham ones at the supercell's one k-point, which misses the band edges, and count from that functional's own valence-band top with no correction for the cell's charge, so they aren't transition levels. The nearest atoms needn't all be bonded.", "host_band_edges_on_r²SCAN's_structure_with_the_mean_potentials_aligned": {"r²SCAN": {"valence_band_top_eV": 0.0, "conduction_band_bottom_eV": 3.24}, "HSE06": {"valence_band_top_eV": -0.43, "conduction_band_bottom_eV": 3.37}}, "host_static_permittivity_in_r²SCAN_principal_values": [7.3, 8.0, 8.2], "r²SCAN": {"moments_and_shares": "within VASP's atomic spheres", "by_charge": {"+2": {"is_settled": false, "nearest_atoms_Å": {"B": [1.88, 2.06, 2.06, 2.07, 2.08, 2.08]}, "largest_move_of_a_host_atom_Å": 2.74, "the_cell's_moment_μB": 1, "moment_on_the_guest_μB": 0.04, "highest_filled_orbital": {"eV": 0.07, "percent_on_the_guest": 4}, "lowest_empty_orbital": {"eV": 0.51, "percent_on_the_guest": 4}}, "+1": {"nearest_atoms_Å": {"B": [1.89, 2.04, 2.05, 2.08, 2.1, 2.11]}, "largest_move_of_a_host_atom_Å": 2.7, "the_cell's_moment_μB": 0, "highest_filled_orbital": {"eV": 0.29, "percent_on_the_guest": 4}, "lowest_empty_orbital": {"eV": 2.73, "percent_on_the_guest": 5}}, "-1": {"nearest_atoms_Å": {"B": [1.87, 1.94, 2.02, 2.02, 2.12, 2.22]}, "largest_move_of_a_host_atom_Å": 1.88, "the_cell's_moment_μB": 0, "highest_filled_orbital": {"eV": 1.25, "percent_on_the_guest": 7}, "lowest_empty_orbital": {"eV": 2.89, "percent_on_the_guest": 10}}, "-3": {"nearest_atoms_Å": {"B": [1.91, 2.04, 2.04, 2.12, 2.12, 2.25], "C": [2.38]}, "largest_move_of_a_host_atom_Å": 1.8, "the_cell's_moment_μB": 0, "highest_filled_orbital": {"eV": 1.42, "percent_on_the_guest": 6}, "lowest_empty_orbital": {"eV": 2.71, "percent_on_the_guest": 11}}}}, "HSE06": {"moments_and_shares": "Hirshfeld's and Voronoi's, in our DFT code", "by_charge": {"+1": {"nearest_atoms_Å": {"B": [1.89, 2.04, 2.05, 2.07, 2.1, 2.1]}, "largest_move_of_a_host_atom_Å": 2.71, "the_cell's_moment_μB": 0, "highest_filled_orbital": {"eV": 0.24, "percent_on_the_guest": 4}, "lowest_empty_orbital": {"eV": 3.4, "percent_on_the_guest": 4}}, "-1": {"nearest_atoms_Å": {"B": [1.88, 1.93, 2.03, 2.03, 2.12, 2.22]}, "largest_move_of_a_host_atom_Å": 1.88, "the_cell's_moment_μB": 0, "highest_filled_orbital": {"eV": 1.27, "percent_on_the_guest": 5}, "lowest_empty_orbital": {"eV": 3.49, "percent_on_the_guest": 8}}, "-3": {"nearest_atoms_Å": {"B": [1.91, 2.04, 2.06, 2.1, 2.12, 2.26], "C": [2.37]}, "largest_move_of_a_host_atom_Å": 1.8, "the_cell's_moment_μB": 0, "highest_filled_orbital": {"eV": 1.46, "percent_on_the_guest": 5}, "lowest_empty_orbital": {"eV": 3.28, "percent_on_the_guest": 9}}}}, "DD-RSH-CAM": {"moments_and_shares": "Hirshfeld's and Voronoi's, in our DFT code", "by_charge": {"+3": {"is_settled": false, "nearest_atoms_Å": {"B": [1.89, 2.03, 2.05, 2.07, 2.13], "C": [2.02]}, "largest_move_of_a_host_atom_Å": 2.03, "the_cell's_moment_μB": 0, "highest_filled_orbital": {"eV": -0.49, "percent_on_the_guest": 1}, "lowest_empty_orbital": {"eV": 2.36, "percent_on_the_guest": 4}}, "+1": {"nearest_atoms_Å": {"B": [1.89, 2.04, 2.05, 2.07, 2.1, 2.11]}, "largest_move_of_a_host_atom_Å": 2.71, "the_cell's_moment_μB": 0, "highest_filled_orbital": {"percent_on_the_guest": 4}, "lowest_empty_orbital": {"eV": 3.61, "percent_on_the_guest": 4}}, "-1": {"nearest_atoms_Å": {"B": [1.88, 1.94, 2.03, 2.03, 2.12, 2.22]}, "largest_move_of_a_host_atom_Å": 1.89, "the_cell's_moment_μB": 0, "highest_filled_orbital": {"eV": 1.25, "percent_on_the_guest": 5}, "lowest_empty_orbital": {"eV": 3.7, "percent_on_the_guest": 8}}, "-3": {"nearest_atoms_Å": {"B": [1.91, 2.04, 2.06, 2.11, 2.12, 2.26], "C": [2.36]}, "largest_move_of_a_host_atom_Å": 1.8, "the_cell's_moment_μB": 0, "highest_filled_orbital": {"eV": 1.44, "percent_on_the_guest": 5}, "lowest_empty_orbital": {"eV": 3.5, "percent_on_the_guest": 9}}}}}, "structure": {"host": {"relaxed_in": "r²SCAN", "relaxed_by": "our DFT code", "cell": {"a": 8.752, "b": 5.594, "c": 5.045, "beta": 118.81}, "sites": [["B", "2a", 0, 0, 0], ["B", "2a", 0.1853, 0, 0.6569], ["B", "2a", 0.3835, 0, 0.6313], ["B", "2a", 0.694, 0, 0.8085], ["B", "4b", 0.0249, 0.1624, 0.324], ["B", "4b", 0.1327, 0.2567, 0.1186], ["B", "4b", 0.251, 0.2543, 0.5142], ["B", "4b", 0.3567, 0.1609, 0.3041], ["C", "2a", 0.1965, 0, 0.9944], ["C", "2a", 0.5729, 0, 0.9234], ["C", "2a", 0.8176, 0, 0.701]], "starting_structure": "a calculated one from the Alexandria database"}, "defect_in_r²SCAN": {"supercell_vectors_Å": [[-4.862, 0.0, 8.841], [-8.752, -5.594, 0.0], [8.752, -5.594, 0.0]], "the_16_nearest_atoms_from_the_guest_by_charge_Å": {"+2, not settled": [["B", 0.66, 0.0, -1.76], ["B", -1.19, -1.55, 0.67], ["B", -2.06, 0.0, 0.09], ["B", -1.2, 1.55, 0.67], ["B", 0.44, 1.23, 1.62], ["B", 0.44, -1.24, 1.62], ["C", 0.97, -0.01, 2.49], ["B", 2.39, 0.0, -1.67], ["B", 0.21, 2.84, -0.82], ["B", 0.21, -2.84, -0.81], ["B", 1.5, 1.45, -2.18], ["B", 1.5, -1.45, -2.18], ["B", -1.16, -1.49, 2.39], ["B", -1.16, 1.49, 2.39], ["C", -1.13, 2.82, -0.27], ["C", -1.13, -2.82, -0.27]], "+1": [["B", 0.64, 0.0, -1.78], ["B", -1.19, -1.54, 0.64], ["B", -1.19, 1.54, 0.65], ["B", -2.08, 0.0, 0.08], ["B", 0.46, 1.25, 1.62], ["B", 0.45, -1.26, 1.62], ["C", 0.94, 0.0, 2.42], ["B", 2.37, 0.0, -1.7], ["B", 0.2, 2.83, -0.83], ["B", 0.2, -2.83, -0.83], ["B", 1.48, 1.45, -2.21], ["B", 1.48, -1.45, -2.21], ["B", -1.17, 1.49, 2.38], ["B", -1.18, -1.49, 2.37], ["C", -1.14, 2.82, -0.3], ["C", -1.14, -2.82, -0.3]], "-1": [["B", 1.52, 1.07, 0.16], ["B", -0.82, -0.38, -1.71], ["B", -0.77, -1.07, 1.53], ["B", -1.69, 0.45, 1.02], ["B", -0.1, -2.12, 0.01], ["B", -1.98, 0.58, -0.82], ["C", -0.58, -1.93, -1.49], ["B", -0.42, 1.25, -2.16], ["C", -1.41, 1.82, 1.8], ["C", 0.27, -1.01, 2.74], ["B", 2.81, 0.4, -0.83], ["B", 1.62, -1.03, 2.27], ["B", 1.89, 1.83, -1.38], ["B", -2.53, -0.96, -1.34], ["C", -1.73, 1.87, -1.65], ["B", 2.91, 0.4, 0.95]], "-3": [["B", 1.54, -0.99, 0.53], ["B", -0.09, 2.02, 0.21], ["B", -1.4, -0.46, 1.41], ["B", -0.24, -1.31, -1.65], ["B", -2.02, -0.49, -0.37], ["B", -0.74, 1.06, 1.83], ["C", -0.69, 1.81, -1.39], ["C", -1.68, -1.72, -1.34], ["B", -2.23, 1.11, -1.2], ["B", 1.98, -1.8, -1.02], ["B", 0.02, 1.13, -2.64], ["B", 2.84, -0.35, -0.47], ["C", 1.03, -1.76, -2.28], ["B", 1.41, -2.71, 0.45], ["C", -1.28, -1.8, 2.19], ["B", -1.51, 2.46, 1.25]]}}}, "notes": {"on all the methods": ["Charges from +3 to −5 were calculated, in a supercell of 120 atoms whose images lie 10.1 Å apart. There, at one mean-value k-point, away from Γ, VASP relaxed 186 defect structures with PBEsol, and then, with r²SCAN, the best at each charge that the defect held. A relaxation stops, often at its first step in the second functional, once it is predicted to gain under 4 meV more in the first or 8 meV in the second (16 after its first step), and that gain is counted. One that runs out of steps may have up to 50 meV left. The size correction (after Kumagai and Oba) uses a static permittivity of 7.3 to 8.2 by axis. Of the structures in PBEsol, 84 began from random places, at charges of +3, +2, +1, 0, −1, −2 and −3, and one of these came to no usable end. Where PBEsol left other forms near the best there, the lowest few were relaxed in r²SCAN too. Last, eight in PBEsol began from the best structure of a nearby charge. That stage, with its finds carried to nearby charges, lowered the first supercell's own state by 0.50 eV at −1, 1.13 eV at −2 and 1.32 eV at −3. After all that, three more structures were supplied, since other runs of ours suggested a lower state or a further stable charge. At +2, +1 and 0 there were three that we had reached by relaxations, at this charge or others, from a structure that our searches by DFT had found for another guest in this crystal. Each was relaxed in r²SCAN in the first supercell and, if it was sound there, in the larger one, which decides. That lowered r²SCAN's own state by 0.33 eV at +2, 0.53 eV at +1 and 0.16 eV at 0. Each form that we had reached so was also tried in PBEsol at any nearby charge where it seemed promising, and only the best were supplied. Its best at −4 and −5 was so far from stable in PBEsol that it was taken no further.", "But for what was supplied, only its likeliest places and some random ones were calculated, so a lower one may have been missed.", "A guest that takes a host atom's site, and leaves that atom between the others, can count as this defect too, but the search often misses such forms. The values aren't compared with those of the two as separate defects, which may cost less.", "At a charge of −1 and −3 it has in effect taken one B's site in the first supercell, so the atom without a site is the host's.", "Only the nearest neighbours are listed, so longer bonds may be left out.", "Every value leaves out spin–orbit coupling, which in r²SCAN hardly changes the host's gap.", "The host was relaxed with its symmetry kept. On a coarser k-mesh that both codes took, VASP's gap with the supercell's PAW files differs from our DFT code's in HSE06 by −0.003 eV (−0.1%), and in DD-RSH-CAM by −0.001 eV (+0.0%).", "DD-RSH-CAM's share of exact exchange comes from the electronic permittivity in r²SCAN, and wasn't made self-consistent. Fitted to the screening in the random-phase approximation on r²SCAN's bands, its inverse range is 1.51 Å⁻¹.", "The search can still miss a lower structure. In 91 settled defects of a random sample, twelve further random starting structures at each charge that they held lowered the least energy at some Fermi level by over 0.1 eV in 11, in r²SCAN's first supercell. The median of those falls was 0.4 eV (17% of the gap), and the largest 1.9 eV. Counting unstable charges too, 27 of 424 states fell by over 0.1 eV. This record's values include no such further random structures.", "To scale any error here, 0.1 eV is 2.6% of this crystal's gap in HSE06. The tests and other runs of ours that the methods' notes cite mostly used earlier builds of the programs."], "on r²SCAN": ["Aligned by the mean electrostatic potential, HSE06's valence-band top lies 0.43 eV below r²SCAN's, and its conduction-band bottom 0.13 eV above r²SCAN's, whose gap is 3.24 eV with the supercell's settings. Unless it is said below, a deep level stays put while those edges move, so its depth changes by that edge's shift.", "With r²SCAN, VASP also relaxed the states that are stable or nearly so in a larger supercell, of 315 atoms whose images lie 13.3 Å apart, and corrected them likewise. That changed their energies by −0.04 eV at +3, −0.19 eV at +2, −0.21 eV at +1, −0.07 eV at 0, −0.23 eV at −1, +0.15 eV at −2 and +0.20 eV at −3. The results include those changes, while the structures and the relaxation that follows a capture are the first cell's. Any other charge takes the change of the nearest one that was repeated. Counting from the valence-band top, the first cell alone gave (+3/+2) at 0.12 eV; (+2/+1) at 0.20 eV; (+1/−1) at 2.18 eV; (−1/−3) at 3.27 eV. Not all of that is settled. A still larger cell might move (−1/−3) and the formation energy by up to as much again, either way.", "The level (+1/−1) takes more than one electron at once (negative U), and there the charge 0 lies 0.17 eV higher. The level (−1/−3) takes more than one electron at once (negative U), and there the charge −2 lies 0.33 eV higher.", "At a charge of −3, it has 6 B at 1.91 to 2.25 Å, and 2 B atoms have moved 1.5 to 1.8 Å away from it. At a charge of −1, it has 6 B at 1.87 to 2.22 Å, and one B atom has moved 1.9 Å away from it. At a charge of +1, it has 6 B at 1.89 to 2.11 Å, and one C atom has moved 2.7 Å away from it. At a charge of +2, with one unpaired electron and 35% of the atoms' spin on one C and two B, it has 6 B at 1.88 to 2.08 Å, and one C atom has moved 2.7 Å away from it.", "At a charge of +3 it or the atoms near it can rearrange, but the best such structure that was found misses being stable by 0.04 eV where it comes nearest: it has 5 B at 1.87 to 2.13 Å and 1 C at 2.03 Å, and one C atom has moved 2.0 Å away from it.", "From its element at 0 K, whatever else that would form, it costs 0.51 eV less.", "At a charge of −1 the defect can capture a hole from the valence-band top, which frees 2.00 eV. Its luminescence isn't settled, since too much of its relaxation depends on how the final state lies in the supercell. The atoms then rearrange, by 20.1 amu^½ Å in mass-weighted distance. An atom moves by 1.5 Å or more, even to the nearest copy of the final structure. Any error in HSE06's gap passes into these energies. So this capture's relaxation may include a step from one well to another, which one pair of parabolas doesn't describe, and no phonon energy, Huang–Rhys factor, barrier or width is given. The two charges' structures weren't found in matching places and orientations, and copies that are alike in the crystal can differ in energy in this supercell at its one k-point. So the final state was relaxed again from its copy nearest the initial structure, and ended 0.12 eV higher. This capture is at the level (0/−1), 2.00 eV above the valence-band top and 1.79 eV below the conduction-band bottom. That isn't among the levels above, since the state at a charge of 0 misses being stable by 0.17 eV where it comes nearest. In that state, with one unpaired electron, it has 6 B at 1.85 to 2.17 Å, and one C atom has moved 2.4 Å away from it.", "At a charge of +2 the last hole lies on the host, is repelled by the defect, and is bound by less than the valence-band top moves from r²SCAN to HSE06, so that charge isn't counted. Whether a charge more positive than +1 is stable isn't known, since that turns on an energy that this method can't give.", "These numbers aren't settled, and are only for information. With the Fermi level at the valence-band top, the formation energy came out at 6.44 eV at a charge of +3 and 6.40 eV at +2. Counted from the valence-band top, the runs put the level (+2/+1) at 0.19 eV.", "HSE06 often makes so wide a gap too narrow, by a few tenths of an eV or, in the widest, by over 2 eV, so levels may lie further from one edge or both than is given, and one just inside the true gap may be missed. The edges' error also passes into the formation energies of charged states, and of those with a shallow or localised carrier.", "The chemical potentials rest on energies at 0 K in r²SCAN, by our DFT code, of the elements, the host and any competing phases, each relaxed within its symmetry and searched for lower magnetic states in small cells. Those phases were picked from lists of known and predicted crystals by earlier calculations and learned potentials' estimates, so one may have been missed. Unmeasured cells that seem to be only the host with a little of the guest weren't counted.", "At a charge of +2 and +1 it has in effect taken one C's site in the first supercell, so the atom without a site is the host's."], "on HSE06": ["Our DFT code then relaxed the perfect cell and ten of the defect's structures in HSE06, on the same lattice. The perfect cell's atoms hardly moved. The valence-band top and the gap of 3.81 eV are HSE06's by our DFT code for the crystal's own cell, whose atoms were relaxed likewise, but on a k-mesh and with its symmetry kept. That widened the gap by 0.01 eV.", "At each structure's end our DFT code searched for a lower electronic state, with the net spin free. The atoms were held in that search, so it can miss a state that is lower only once they have moved. For the states that count it found none more than 0.03 eV lower.", "Last, this hybrid relaxed the defect straight from each supplied structure. At +2, +1 and 0 that gave the state that counts, whose gain on relaxing is from there.", "With r²SCAN, VASP also relaxed the states that are stable or nearly so in a larger supercell, of 315 atoms whose images lie 13.3 Å apart, and corrected them likewise. That changed their energies by −0.04 eV at +3, −0.19 eV at +2, −0.21 eV at +1, −0.07 eV at 0, −0.23 eV at −1, +0.15 eV at −2 and +0.20 eV at −3. HSE06 wasn't run in that cell, and its energies at those charges are given the same changes. A still larger cell might move a level by up to as much again, either way. Any other charge takes the change of the nearest one that was repeated.", "As the Fermi level rises through the gap, the defect's charge goes from +1 to −1, then −3. (+1/−1) lies 2.06 eV above the valence-band top and 1.75 eV below the conduction-band bottom. It takes more than one electron at once (negative U), and there the charge 0 lies 0.23 eV higher. (−1/−3) lies 3.43 eV above the valence-band top and 0.38 eV below the conduction-band bottom. It takes more than one electron at once (negative U), and there the charge −2 lies 0.43 eV higher.", "Counting from the valence-band top, the study from r²SCAN's energies, in HSE06's gap of 3.80 eV on r²SCAN's structure, has (+2/+1) at 0.19 eV; (+1/−1) at 2.17 eV; (−1/−3) at 3.49 eV. Not all of that study's levels are settled.", "At a charge of −3, it has 6 B at 1.91 to 2.26 Å, and 2 B atoms have moved 1.5 to 1.8 Å away from it. At a charge of −1, it has 6 B at 1.88 to 2.22 Å, and one B atom has moved 1.9 Å away from it. At a charge of +1, it has 6 B at 1.89 to 2.10 Å, and one C atom has moved 2.7 Å away from it.", "At a charge of +3 it can rearrange, but the best such structure that was found misses being stable by 0.03 eV where it comes nearest: it has 5 B at 1.89 to 2.13 Å and 1 C at 2.02 Å, and one C atom has moved 2.0 Å away from it.", "The defect's own relaxation in HSE06 gained 0.03 eV at +3, 0.02 eV at +2, 0.02 eV at +1, 0.01 eV at 0, 0.01 eV at −1, 0.02 eV at −2 and 0.02 eV at −3.", "The following capture's numbers are only for information, and aren't settled, since one of its two states isn't counted as stable. At a charge of 0 the defect can capture an electron from the conduction-band bottom, which frees 1.97 eV. Its luminescence isn't settled, since too much of its relaxation depends on how the final state lies in the supercell, so these numbers are only for information. The atoms then rearrange, by 20.1 amu^½ Å in mass-weighted distance, and give 0.23 eV to phonons, so the emission peaks at 1.74 eV. Of that relaxation, 0.05 eV is the correction for the cell's size, mostly for the ions' polarisation beyond it. The motion and its forces are only those within the cell. An atom moves by 1.5 Å or more, even to the nearest copy of the final structure. Any error in HSE06's gap passes into these energies. So this capture's relaxation may include a step from one well to another, which one pair of parabolas doesn't describe, and no phonon energy, Huang–Rhys factor, barrier or width is given. The two charges' structures weren't found in matching places and orientations, and copies that are alike in the crystal can differ in energy in this supercell at its one k-point. So the final state was relaxed again from its copy nearest the initial structure, and ended 0.07 eV lower. The relaxation above is to the state as first found, and is unsure by at least that difference, which is 31% of it. This capture is at the level (0/−1), 1.83 eV above the valence-band top and 1.97 eV below the conduction-band bottom. That isn't among the levels above, since the state at a charge of 0 misses being stable by 0.23 eV where it comes nearest. In that state, with one unpaired electron, it has 6 B at 1.87 to 2.15 Å, and one C atom has moved 2.4 Å away from it.", "HSE06 often makes so wide a gap too narrow, by a few tenths of an eV or, in the widest, by over 2 eV, so levels may lie further from one edge or both than is given, and one just inside the true gap may be missed.", "At a charge of +1 it has in effect taken one C's site in the first supercell, so the atom without a site is the host's."], "on DD-RSH-CAM": ["Our DFT code then relaxed the perfect cell and ten of the defect's structures in DD-RSH-CAM, on the same lattice. The perfect cell's atoms hardly moved. The valence-band top and the gap of 4.02 eV are DD-RSH-CAM's by our DFT code for the crystal's own cell, whose atoms were relaxed likewise, but on a k-mesh and with its symmetry kept. That narrowed the gap by 0.01 eV. DD-RSH-CAM's share of exact exchange falls from 100% at short range to 15% at long range, which is the inverse of the crystal's electronic permittivity, and is half way between at 0.3 Å.", "A charge of +3 isn't counted, since in r²SCAN the last carrier at +2 lies on the host, and is repelled by the defect.", "At each structure's end our DFT code searched for a lower electronic state, with the net spin free. The atoms were held in that search, so it can miss a state that is lower only once they have moved. For the states that count it found none more than 0.03 eV lower.", "Last, this hybrid relaxed the defect straight from each supplied structure. At +2, +1 and 0 that gave the state that counts, whose gain on relaxing is from there.", "With r²SCAN, VASP also relaxed the states that are stable or nearly so in a larger supercell, of 315 atoms whose images lie 13.3 Å apart, and corrected them likewise. That changed their energies by −0.04 eV at +3, −0.19 eV at +2, −0.21 eV at +1, −0.07 eV at 0, −0.23 eV at −1, +0.15 eV at −2 and +0.20 eV at −3. DD-RSH-CAM wasn't run in that cell, and its energies at those charges are given the same changes. A still larger cell might move a level by up to as much again, either way. Any other charge takes the change of the nearest one that was repeated.", "As the Fermi level rises through the gap, the defect's charge seems to go from +3 to +1, then −1, then −3. (+3/+1) isn't settled, and came out 0.09 eV above the valence-band top and 3.93 eV below the conduction-band bottom. It takes more than one electron at once, but there the charge +2 lies 0.02 eV higher, so near that a negative U isn't shown. (+1/−1) lies 2.16 eV above the valence-band top and 1.85 eV below the conduction-band bottom. It takes more than one electron at once (negative U), and there the charge 0 lies 0.21 eV higher. (−1/−3) lies 3.51 eV above the valence-band top and 0.50 eV below the conduction-band bottom. It takes more than one electron at once (negative U), and there the charge −2 lies 0.41 eV higher.", "Counting from the valence-band top, the study from r²SCAN's energies, in HSE06's gap of 3.8 eV, has (+2/+1) at 0.19 eV; (+1/−1) at 2.17 eV; (−1/−3) at 3.49 eV. That puts (+2/+1) 3.61 eV, (+1/−1) 1.62 eV and (−1/−3) 0.31 eV below HSE06's conduction-band bottom. Not all of that study's levels are settled.", "At a charge of −3, it has 6 B at 1.91 to 2.26 Å, and 2 B atoms have moved 1.6 to 1.8 Å away from it. At a charge of −1, it has 6 B at 1.88 to 2.22 Å, and one B atom has moved 1.9 Å away from it. At a charge of +1, it has 6 B at 1.89 to 2.11 Å, and one C atom has moved 2.7 Å away from it. At a charge of +3, it has 5 B at 1.89 to 2.13 Å and 1 C at 2.02 Å, and one C atom has moved 2.0 Å away from it.", "The defect's own relaxation in DD-RSH-CAM gained 0.03 eV at +3, 0.02 eV at +2, 0.02 eV at +1, 0.01 eV at 0, 0.01 eV at −1, 0.02 eV at −2 and 0.02 eV at −3.", "The following capture's numbers are only for information, and aren't settled, since one of its two states isn't counted as stable. At a charge of 0 the defect can capture an electron from the conduction-band bottom, which frees 2.06 eV. Its luminescence isn't settled, since too much of its relaxation depends on how the final state lies in the supercell, so these numbers are only for information. The atoms then rearrange, by 20.1 amu^½ Å in mass-weighted distance, and give 0.23 eV to phonons, so the emission peaks at 1.83 eV. Of that relaxation, 0.05 eV is the correction for the cell's size, mostly for the ions' polarisation beyond it. The motion and its forces are only those within the cell. An atom moves by 1.5 Å or more, even to the nearest copy of the final structure. Any error in DD-RSH-CAM's gap passes into these energies. So this capture's relaxation may include a step from one well to another, which one pair of parabolas doesn't describe, and no phonon energy, Huang–Rhys factor, barrier or width is given. The two charges' structures weren't found in matching places and orientations, and copies that are alike in the crystal can differ in energy in this supercell at its one k-point. So the final state was relaxed again from its copy nearest the initial structure, and ended 0.08 eV lower. The relaxation above is to the state as first found, and is unsure by at least that difference, which is 34% of it. This capture is at the level (0/−1), 1.95 eV above the valence-band top and 2.06 eV below the conduction-band bottom. That isn't among the levels above, since the state at a charge of 0 misses being stable by 0.21 eV where it comes nearest. In that state, with one unpaired electron, it has 6 B at 1.88 to 2.15 Å, and one C atom has moved 2.4 Å away from it.", "That near the valence-band top, and at so high a charge, (+3/+1) may not lie in the gap at all, given the error of the correction for the cell's size. The study stops at a charge of +3, though the defect may have more electrons to lose. So a level may be missing where the Fermi level is low.", "At a charge of +3 and +1 it has in effect taken one C's site in the first supercell, so the atom without a site is the host's."]}, "run_times": ["HSE06 single point, with a search for lower states, in our DFT code (120 atoms): 161 s on 8 vCPUs (AMD EPYC).", "HSE06 relaxation, with a search for lower states, in our DFT code, 8 runs (120 to 121 atoms): 82 to 835 s each on 8 vCPUs (AMD EPYC, Intel Xeon).", "HSE06 band edges of the host in our DFT code (15 atoms): 17 s on 16 vCPUs (AMD EPYC).", "HSE06 relaxation of the host's own cell in our DFT code (15 atoms): 28 s on 8 vCPUs (AMD EPYC).", "HSE06 band edges of the host in our DFT code (15 atoms): 174 s on 8 vCPUs (Intel Xeon).", "DD-RSH-CAM single point, with a search for lower states, in our DFT code (120 atoms): 174 s on 8 vCPUs (AMD EPYC).", "DD-RSH-CAM relaxation, with a search for lower states, in our DFT code, 8 runs (120 to 121 atoms): 95 to 972 s each on 8 vCPUs (AMD EPYC, Intel Xeon).", "DD-RSH-CAM band edges of the host in our DFT code (15 atoms): 22 s on 16 vCPUs (AMD EPYC).", "DD-RSH-CAM relaxation of the host's own cell in our DFT code (15 atoms): 44 s on 8 vCPUs (AMD EPYC).", "DD-RSH-CAM band edges of the host in our DFT code (15 atoms): 63 s on 8 vCPUs (AMD EPYC).", "HSE06 relaxation, with a search for lower states, in our DFT code, 4 runs (121 atoms): 14 to 22 s each on one H100.", "HSE06 single point, with a search for lower states, in our DFT code (121 atoms): 10 s on one H100.", "DD-RSH-CAM relaxation, with a search for lower states, in our DFT code, 4 runs (121 atoms): 19 to 30 s each on one H100.", "DD-RSH-CAM single point, with a search for lower states, in our DFT code (121 atoms): 11 s on one H100.", "HSE06 single point of a reference in our DFT code (2 atoms): 54 s on 8 vCPUs (AMD EPYC).", "r²SCAN single point, with a search for lower states, in our DFT code, 5 runs (120 to 121 atoms): 38 to 151 s each on 8 vCPUs (AMD EPYC, AMD EPYC 9755).", "r²SCAN single point of a reference in our DFT code (2 atoms): 5 s on 8 vCPUs (AMD EPYC).", "G₀W₀ of the host in our DFT code (15 atoms): 17 s on 16 vCPUs (AMD EPYC).", "G₀W₀ of a doped supercell in our DFT code, 3 runs (121 atoms): 34 to 67 s each on 16 vCPUs (AMD EPYC, AMD EPYC 9755)."]}